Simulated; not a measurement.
{"formula": "PuRu", "space_group": "Pm-3m", "property": "relaxed structure and formation energy", "method": {"name": "r²SCAN", "program": "dft", "known_error": "On compounds of Pa to Cm in our tests, with or without rVV10, it missed over 50 measured formation enthalpies by 0.07 to 0.08 eV per atom and 147 volumes by 2.2% on average."}, "notes": ["A learned potential took the relaxation's first steps, and DFT finished it. No distortion of lower symmetry was looked for, except any that an order of spins or orbitals brings, so the crystal may be unstable against one.", "The values with spin–orbit coupling rest on a further run, with no atom moved and the spins started along c. All the others leave it out. With Pa to Cm we haven't tested the coupling's effect on the formation energy, which can differ much between functionals.", "The hull is built from a list of measured and predicted phases of these elements, in the same method. Most of those were relaxed by a learned potential and then loosely by DFT, which in a few left the potential's cell as it was.", "In our tests the cohesive energies of 22 transition metals missed by 0.4 eV per atom on average, and a compound carries its elements' errors in proportion.", "In our tests the cohesive energies of Th to Cm missed by up to 1 eV per atom.", "The density takes Pu's mass number as 244.", "The states at the Fermi level are averaged over about 0.1 eV.", "A partly filled 5f shell has several states in r²SCAN, and a calculation can end in one that is up to 0.1 eV per atom above the lowest, with another gap and another ranking of the magnetic orders. In our tests, r²SCAN's volumes for metals with moments on plutonium ran from 6% too small to 10% too large.", "The moments on plutonium are the spins alone, without the orbital moment, which opposes the spin and is usually as large or larger. The real moments on plutonium, and their order, may be quite different, and in many such metals they vanish. With five 5f electrons plutonium's real moment is about 1 μB at most, and with six it is zero, so a larger spin here doesn't mean a larger real moment.", "Plutonium has no stable isotope, so this crystal is radioactive.", "DFT can miss strong correlation in the 5f bands of plutonium, so the real states at the Fermi level may be quite different.", "The magnetic orders were compared without spin–orbit coupling, which is strong on Ru, and can change which is lowest.", "r²SCAN can give a metal moments that are too large, or that the real one lacks, and can choose the wrong order."], "structure": {"cell": {"a": 3.397}, "sites": [["Pu", "1a", 0, 0, 0], ["Ru", "1b", 0.5, 0.5, 0.5]], "relaxed_in": "r²SCAN", "before_relaxation": {"source": "a measured one from the Crystallography Open Database", "space_group": "Pm-3m", "cell": {"a": 3.364}, "sites": [["Pu", "1a", 0, 0, 0], ["Ru", "1b", 0.5, 0.5, 0.5]]}}, "values": {"formation_energy_eV_per_atom": -0.232, "energy_above_hull_meV_per_atom": 25, "cohesive_energy_eV_per_atom": 5.0, "band_gap_eV": 0.0, "states_at_fermi_level_per_eV_per_atom": 1.53, "unenhanced_sommerfeld_coefficient_mJ_per_K2_per_mol_of_atoms": 3.62, "density_g_per_cm3": 14.62, "volume_Å3_per_atom": 19.6, "magnetic_order": "ferrimagnetic", "kind_of_order_is_decided_in_this_method": true, "net_moment_μB_per_formula_unit": 4.32, "formation_energy_with_spin_orbit_eV_per_atom": -0.305, "band_gap_with_spin_orbit_eV": 0.0, "states_at_fermi_level_with_spin_orbit_per_eV_per_atom": 1.61, "dimensions_of_bonding": 3, "is_polar": false, "nearest_neighbours_Å": {"Pu–Ru": 2.94}, "neighbours": {"Pu": "8 Ru at 2.94 Å and 6 Pu at 3.40 Å", "Ru": "8 Pu at 2.94 Å and 6 Ru at 3.40 Å"}, "lowest_mixture_of_other_formulas": [{"formula": "Pu4Ru3", "space_group": "C2/m", "share_of_atoms": 0.7, "formation_energy_eV_per_atom": -0.273, "structure_is_by_analogy": true}, {"formula": "PuRu2", "space_group": "P6_3/mmc", "share_of_atoms": 0.3, "formation_energy_eV_per_atom": -0.218, "structure_is_by_analogy": true}], "energy_above_that_mixture_meV_per_atom": 25}, "measured": ["Measured at an unlisted temperature: a = 3.364 Å (Atomnaya Energiya 23, 511, 1967; COD 1522325). The relaxed volume is 3.0% larger.", "Measured: density 14.87 g/cm³ (CsCl type, from X-ray cell).", "Measured: density 14.87 g/cm³ (CsCl type, X-ray density).", "Measured: volume 19.03 Å³/atom (diffraction)."], "notes_on_the_results": {"notes": ["The formation energy is relative to distorted δ-Pu (not its usual form, antiferromagnetic in r²SCAN, unlike the real metal) and hcp Ru.", "The PuRu₂ in the mixture lies 15 meV per atom below a measured form, which is in space group Fd-3m (COD 1522327).", "Another structure of this formula, one built by analogy with a form of Pu₂Ru₃Ir, in space group R-3m, lies 1 meV per atom below the crystal, which counts as a tie, and has nearly the same volume.", "The relaxed crystal is itself among the listed phases, and the Materials Project or the COD lists a sample in its space group."]}, "run_times": {"relaxation_and_ground_state": ["r²SCAN single point, 7 runs (spin-polarised): from 5 s (2 atoms, 256 k-points) to 40 s (8 atoms, 512 k-points, light settings) on 4 vCPUs (AMD EPYC), summing to 2.0 min.", "r²SCAN relaxation, 3 runs (spin-polarised): from 43 s (4 atoms, 448 k-points, 5 steps) to 58 s (2 atoms, 5,488 k-points, 4 steps) on 4 vCPUs (AMD EPYC), summing to 2.5 min.", "r²SCAN relaxation (4 atoms, 2,600 k-points, spin-polarised, 5 steps): 1.7 min on 16 vCPUs (AMD EPYC).", "r²SCAN single point with band energies (2 atoms, 5,488 k-points, bands at 190 k-points, spin-polarised): 30 s on 4 vCPUs (AMD EPYC).", "r²SCAN single point with density of states (2 atoms, 3,456 k-points, spin-polarised): 24 s on 4 vCPUs (AMD EPYC).", "r²SCAN+SOC single point with density of states (2 atoms, 3,456 k-points): 2.5 min on 4 vCPUs (AMD EPYC).", "Together these used 59 vCPU-minutes."]}}